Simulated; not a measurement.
{"formula": "BaNiF6", "space_group": "R-3m", "property": "surface energy and band edges", "of": {"face": "(1 1 -2 0)", "termination": "2 F, with BaNiF2 at 1.24 Å beneath it as cut"}, "method": {"name": "r²SCAN+U (U = 2.4 eV on Ni) on a slab, with HSE06 for the band edges that are marked so", "program": "dft", "known_error": "In our tests on ten faces, ionisation energies were on average 0.4 eV off in HSE06 and 0.8 in r²SCAN, and up to 1.1 and 1.7 too low (MgO), and seven faces' affinities 0.3 and 0.4 eV off on average, and up to 0.9 and 1.2; the surface energy is untested. No slab in those tests had a U."}, "notes": ["The band edges are the crystal's own, and leave out the face's states in the gap.", "The cut breaks 13.6 Ba–F (2.80 Å) bonds per nm², for the two new faces together.", "With a U, the d or f electrons at a face may have several states, and no other was sought.", "The slab is bare and stoichiometric. A learned potential (PET-OMat) chose its cut and starting positions, from which r²SCAN+U relaxed it, with its middle held. A reconstruction may have been missed.", "The remaining notes are on the crystal's structure and ground state.", "In a compound of low-spin Fe, Co or Ni without moments, the gap in r²SCAN+U can be too wide as well as too narrow."], "caution": "Some of these results are doubtful; see the notes after them.", "structure": {"cell": {"a": 7.32, "c": 6.966}, "sites": [["Ba", "3a", 0, 0, 0], ["Ni", "3b", 0, 0, 0.5], ["F", "18h", 0.1126, 0.8874, 0.6518]], "relaxed_in": "r²SCAN+U (U = 2.4 eV on Ni)", "starting_structure": "a calculated one from the Materials Project", "slab": {"atoms": 40, "thickness_A": 18.3, "surface_cell": {"a": 4.82, "b": 6.28, "gamma": 103.5}}}, "values": {"surface_energy_J_per_m2": 0.3, "ionisation_energy_eV": 9.43, "electron_affinity_eV": 7.02, "ionisation_energy_hse06_eV": 10.63, "electron_affinity_hse06_eV": 6.57, "gap_at_face_eV": 2.23, "filled_surface_states_above_valence_top_eV": 0.18, "tensile_surface_stress_averaged_over_directions_N_per_m": 0.6, "outer_atoms_move_out_from_slab_middle_A": {"F": 0.01}}, "ground_state": {"method": "r²SCAN+U", "program": "dft", "energy_above_hull_meV_per_atom": 0, "magnetic_order": "none"}, "notes_on_the_results": {"notes": ["The band edges in HSE06 rest on its gap for the crystal, of 4.07 eV. If this gap lies between the filled and the empty d levels of Ni, HSE06 may overstate it, since in pyrite it sets such levels over 1 eV farther apart than GW does (Zhang and Jiang, 2021, Front. Chem. 9, 747972).", "The remaining notes are on the crystal's structure and ground state.", "Learned potentials relaxed some other structures of this formula and put them higher, and DFT didn't calculate them, so one may still be lower."]}, "run_times": {"this_property": ["The learned potential PET-OMat, first guess at the structure, which DFT may not use (8 atoms): 7 s on 4 vCPUs (Intel Xeon).", "The learned potential PET-OMat, screening and relaxations of candidate slabs, 3 runs (at most 128 atoms): from 43 s (1 face) to 5.7 min (12 faces) on 16 vCPUs, summing to 8.0 min.", "r²SCAN+U relaxation in a fixed cell, 6 runs (cell with vacuum): from 12 s (24 atoms, 12 k-points, 5 steps) to 29 s (64 atoms, 9 k-points, 5 steps) on 16 vCPUs (AMD EPYC), summing to 2.2 min.", "r²SCAN+U single point, 7 runs: from 9 s (8 atoms, 108 k-points) to 44 s (40 atoms, 4 k-points, cell with vacuum) on 4 vCPUs (AMD EPYC), summing to 2.6 min.", "r²SCAN+U single point, 5 runs (cell with vacuum): from 10 s (32 atoms, 15 k-points) to 18 s (64 atoms, 9 k-points) on 16 vCPUs (AMD EPYC), summing to 75 s.", "r²SCAN+U single point with band energies, 3 runs (cell with vacuum): from 31 s (40 atoms, 20 k-points, bands at 29 k-points) to 34 s (64 atoms, 9 k-points, bands at 16 k-points) on 16 vCPUs (AMD EPYC), summing to 98 s.", "r²SCAN+U single point with band energies, 2 runs (8 atoms, bands at 1 k-point): 6 s (5×5×5 k-mesh) and 6 s (80 k-points) on 4 vCPUs (AMD EPYC).", "HSE06 single point with band energies (8 atoms, 5×5×5 k-mesh, bands at 1 k-point): 20 s on 16 vCPUs (AMD EPYC).", "HSE06 single point, 3 runs (cell with vacuum): from 1.7 min (24 atoms, 6 k-points) to 12 min (40 atoms, 4 k-points) on 16 vCPUs (AMD EPYC), summing to 18 min.", "Together these used 8.5 vCPU-hours.", "These runs were for 3 cuts of its faces together."]}}